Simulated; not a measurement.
{"formula": "Sc5PtAg4", "space_group": "P4/mmm", "property": "electric field gradients and quadrupole couplings", "method": {"name": "r²SCAN", "program": "dft", "known_error": "These runs use's own PAW data, which differ from the ground state's."}, "notes": ["The gradients are for atoms at rest. Vzz is the tensor's principal value of largest size. A coupling is the size of eQVzz/h, for the isotope's tabulated quadrupole moment Q (Stone, IAEA, INDC(NDS)-0833, 2021). A site's number counts its element's sites in the structure's order.", "Spin–orbit coupling is left out, which can move the gradients at and beside Pt. In our tests it moved some heavy elements' by next to nothing, and Bi's in Bi₂Se₃ by over half.", "We haven't compared a gradient at Pt with measurement, so the known error doesn't cover it."], "values": {"sites": {"Sc1": {"Vzz_1e21_V_per_m2": 0.12, "asymmetry": 0.0, "isotope": "45Sc", "quadrupole_coupling_size_MHz": 0.654, "highest_NQR_line_MHz": 0.14}, "Sc2": {"Vzz_1e21_V_per_m2": -0.36, "asymmetry": 0.0, "isotope": "45Sc", "quadrupole_coupling_size_MHz": 1.93, "highest_NQR_line_MHz": 0.413}, "Sc3": {"Vzz_1e21_V_per_m2": 0.48, "asymmetry": 0.0, "isotope": "45Sc", "quadrupole_coupling_size_MHz": 2.55, "highest_NQR_line_MHz": 0.546}, "Pt": {"Vzz_1e21_V_per_m2": -5.66, "asymmetry": 0.0, "Vzz_axis": "along c"}, "Ag1": {"Vzz_1e21_V_per_m2": null}, "Ag2": {"Vzz_1e21_V_per_m2": 0.54, "asymmetry": 0.0}}}, "structure": {"cell": {"a": 3.381, "c": 17.013}, "sites": [["Sc", "1a", 0, 0, 0], ["Sc", "2g", 0, 0, 0.2034], ["Sc", "2g", 0, 0, 0.4083], ["Pt", "1d", 0.5, 0.5, 0.5], ["Ag", "2h", 0.5, 0.5, 0.101], ["Ag", "2h", 0.5, 0.5, 0.3046]], "relaxed_in": "r²SCAN", "starting_structure": "a calculated one from the Alexandria database"}, "ground_state": {"method": "r²SCAN", "program": "dft", "energy_above_hull_meV_per_atom": 27, "magnetic_order": "none"}, "notes_on_the_results": {"notes": ["In 10²¹ V/m², Vzz comes out as −0.1 (asymmetry 0.00) at Ag1. That isn't given as a value, since it changes much with the k-points.", "By Löwdin's projections in the DFT code, Pt's d orbitals hold 9.05 electrons, and dxy + dx²−y² − (dxz + dyz)/2 − dz² is +0.01, with z along the axis of Vzz. These counts move charge from anions to cations, so they compare only between sites with like neighbours, and to about 0.03 electron. A positive imbalance makes Vzz more positive, but uneven p orbitals, which aren't counted, often outweigh it.", "The gradient at Pt is what is left of large parts that cancel.", "At Sc1, Sc2, Sc3 and Ag2, a coarser mesh of k-points may change the gradient by up to a quarter, or by 0.04 × 10²¹ V/m² where it is small."]}, "run_times": {"this_property": ["r²SCAN single point with electric field gradients (10 atoms, 2,028 k-points): 1.7 min on 4 vCPUs (Intel Xeon).", "r²SCAN single point with electric field gradients on a coarser k-mesh as a check (10 atoms, 1,014 k-points): 33 s on 4 vCPUs (Intel Xeon).", "r²SCAN single point (10 atoms, 484 k-points): 28 s on 4 vCPUs (AMD EPYC).", "Together these used 11 vCPU-minutes."]}}